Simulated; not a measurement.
{"formula": "Tl3NbS4", "space_group": "I-43m", "property": "Raman spectrum", "method": {"name": "harmonic modes at Γ, from force constants by displacements in r²SCAN+rVV10, and Born charges and Raman tensors by perturbation theory in r²SCAN, with Placzek's formula for a powder's areas at 532 nm and 300 K, off resonance", "program": "The DFT code, with our own scripts for the modes, their symmetries and their areas", "known_error": "In our tests on 40 insulators, half of 110 measured Raman lines were met within 1.4%, and nine in ten within 7%; the line of largest area was the one that is measured strongest in 8 of 10 crystals (whose spectra we took from memory), and no efficiency was set against a measured one."}, "notes": ["Strongest means of largest area. Widths aren't calculated, and a narrow line may stand taller.", "Only a few kinds of bond are examined in naming a mode's motion, so it may also stretch others.", "The vibrations are calculated without spin–orbit coupling, which can shift them with such heavy atoms.", "Stability away from Γ wasn't calculated.", "The remaining notes are on the crystal's structure and ground state.", "The gap in r²SCAN+rVV10 is typically 20 to 30% too narrow, by our tests.", "With spin–orbit coupling a gap in r²SCAN+rVV10 is usually too narrow, so it needn't be nearer the real one than the gap without."], "caution": "Some of these results are doubtful; see the notes after them.", "values": {"lines_allowed_by_symmetry": 6, "strongest_line_cm-1": 156, "strongest_line_percent_of_area": 83, "strongest_line_efficiency_1e-9_per_cm_per_sr": 8800, "total_efficiency_1e-9_per_cm_per_sr": 11000, "lines": [{"frequency_cm-1": 29, "symmetry": "T2", "area_percent_of_strongest": null, "kinetic_energy_and_motion": "Tl 90%"}, {"frequency_cm-1": 77, "symmetry": "T2", "area_percent_of_strongest": "<1", "kinetic_energy_and_motion": "Tl 36%, S 35%, Nb 30%; shifts NbS₄ groups"}, {"frequency_cm-1": 156, "symmetry": "E", "area_percent_of_strongest": 100, "kinetic_energy_and_motion": "S 100%; bends NbS₄ groups"}, {"frequency_cm-1": 163, "symmetry": "T2", "area_percent_of_strongest": "<1", "kinetic_energy_and_motion": "S 84%, Nb 16%; bends NbS₄ groups"}, {"frequency_cm-1": 412, "symmetry": "A1", "area_percent_of_strongest": 17, "kinetic_energy_and_motion": "S 100%; stretches Nb–S symmetrically"}, {"frequency_cm-1": 420, "symmetry": "T2", "area_percent_of_strongest": 4, "kinetic_energy_and_motion": "S 63%, Nb 37%; stretches Nb–S antisymmetrically"}], "optical_modes_by_where_symmetry_allows_them": {"Raman": "A1 + E", "Raman and infrared": "4T2", "neither Raman nor infrared": "2T1"}, "mean_electronic_permittivity": 6.71}, "structure": {"cell": {"a": 7.638}, "sites": [["Tl", "6b", 0, 0.5, 0.5], ["Nb", "2a", 0, 0, 0], ["S", "8c", 0.1726, 0.1726, 0.1726]], "relaxed_in": "r²SCAN+rVV10", "starting_structure": "a calculated one from the Materials Project"}, "ground_state": {"method": "r²SCAN+rVV10", "program": "dft", "energy_above_hull_meV_per_atom": 0, "magnetic_order": "none"}, "notes_on_the_results": {"notes": ["Its lines under 50 cm⁻¹ aren't counted among the strongest, in the shares or in the efficiencies. They lie close to the laser's own line, and their areas go nearly as the inverse square of an unsure frequency. As calculated, and in percent of the strongest line above 50 cm⁻¹, the area is 24 at 29 cm⁻¹.", "With a least direct gap of only 2.60 eV in r²SCAN+rVV10, the Raman strengths are rough, and in our test a gap of 1.2 eV gave ZnO the wrong strongest line. They grow fast as a gap narrows, so any error in the gap shows in them, and a laser of 2.33 eV that is near the real gap, or above it, gives other strengths, by resonance.", "Polar modes are given at their transverse frequencies, with only the Raman area that is scattered within about 15 cm⁻¹ of those. Their longitudinal and oblique waves scatter at other frequencies, up to 438 cm⁻¹, and are left out of the lines, the total and the shares."]}, "run_times": {"this_property": ["r²SCAN+rVV10 finite-difference Γ-point phonons with their ground state (8 atoms, 4×4×4 k-mesh): 14 s on 16 vCPUs (AMD EPYC).", "r²SCAN DFPT permittivity and Born charges with their ground state (8 atoms, 4×4×4 k-mesh, further k-points of its own for the field's response): 48 s on 4 vCPUs (Intel Xeon Platinum 8375C).", "r²SCAN DFPT Raman tensors and χ⁽²⁾ with their ground state (8 atoms, 4×4×4 k-mesh, 6×6×6 k-mesh for the density and further k-points of its own for the field's response): 26 s on 16 vCPUs (AMD EPYC).", "Together these used 14 vCPU-minutes."]}}